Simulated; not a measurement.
{"formula": "Pb3O2(SO3)", "space_group": "Cmc2_1", "property": "spin–orbit splittings at the band edges", "method": {"name": "r²SCAN with spin–orbit coupling", "program": "dft", "known_error": "In our tests on 11 semiconductors with no atom heavier than tellurium, r²SCAN's split-off energies were typically 5% under the measured ones (in Carrier and Wei, arXiv:cond-mat/0403409), while its gaps are usually too narrow, and its spin splittings have had only one test against measurement (Sakano et al., arXiv:1205.3005)."}, "notes": ["The bands, and so the gap, were made self-consistent with spin–orbit coupling, with no atom moved.", "Coordinates of k are in the reciprocal axes of the conventional cell.", "The remaining notes are on the crystal's structure and ground state.", "The gap in r²SCAN+rVV10 is typically 20 to 30% too narrow, by our tests.", "With spin–orbit coupling a gap in r²SCAN+rVV10 is usually too narrow, so it needn't be nearer the real one than the gap without."], "values": {"r²SCAN_gap_without_the_coupling_eV": 3.13, "r²SCAN_gap_with_the_coupling_eV": 2.84, "valence_top_at": "near k = (0.67, 0.17, 0)", "conduction_bottom_at": "near k = (0, 0.04, 0)", "valence_spin_splitting_meV": 6, "conduction_spin_splitting_meV": 9, "conduction_spin_splitting_coefficient_α_eV_Å": 0.19}, "structure": {"cell": {"a": 10.174, "b": 10.622, "c": 5.728}, "sites": [["Pb", "4a", 0, 0.118, 0], ["Pb", "8b", 0.2436, 0.3865, -0.002], ["S", "4a", 0, 0.3638, 0.4426], ["O", "4a", 0, 0.2252, 0.5156], ["O", "8b", 0.1213, 0.4198, 0.5661], ["O", "8b", 0.1385, 0.0018, 0.7567]], "relaxed_in": "r²SCAN+rVV10", "starting_structure": "a guess, made by putting other elements into another crystal's structure, and relaxing or resizing it with learned potentials"}, "ground_state": {"method": "r²SCAN+rVV10", "program": "dft", "energy_above_hull_meV_per_atom": 59, "magnetic_order": "none"}, "notes_on_the_results": {"notes": ["Without the coupling, neither edge is a threefold level that lies clear of the other bands, so no split-off energy is given.", "Spins at the valence edge: the band's two branches lie 6.0 meV apart. The edge is a valley away from the k-points at which time reversal makes them meet, so it has no linear coefficient. Of such points the band comes nearest to the edge at the zone-boundary point k = (0, 1, 0), 10 meV lower, near which its branches part by 2αk, with α of 0.05 eV Å along [0 1 0] and next to nothing across it.", "Spins at the conduction edge: the band's two branches lie 9.2 meV apart. The edge lies 0.025 Å⁻¹ from Γ, where time reversal makes them meet, and 1.1 meV lower than the band there. Near Γ they part by 2αk, with a linear coefficient α of 0.19 eV Å along [0 1 0] and next to nothing across it. The spins keep mostly to one axis, along [1 0 0]. Their component along it makes up 100% of their squared length, with each direction of k weighted by its splitting squared. Rashba's pattern makes up 51% of the spins' squared length, with the same weights."]}, "run_times": {"this_property": ["r²SCAN single point, 2 runs (18 atoms): 7 s (36 k-points) and 18 s (128 k-points) on 4 vCPUs (AMD EPYC).", "r²SCAN single point with band energies (18 atoms, 36 k-points, bands at 53 k-points): 13 s on 16 vCPUs (Intel Xeon).", "r²SCAN single point with band energies, 2 runs (18 atoms, 36 k-points): 9 s (bands at 9 k-points) and 9 s (bands at 7 k-points) on 4 vCPUs (AMD EPYC).", "r²SCAN+SOC single point with band energies (18 atoms, 36 k-points, with a search for the band edges over many further k-points): 58 s on 16 vCPUs (Intel Xeon).", "Together these used 22 vCPU-minutes."]}}